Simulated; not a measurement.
{"formula": "Sc4V2Sn3C3", "space_group": "C2/c", "property": "magnetic ground state among collinear orders", "method": {"name": "r²SCAN", "program": "dft", "known_error": "On metals of V to Ni other than oxides and halides in our tests, it told rightly whether a magnet has a net moment or is an antiferromagnet in 82 of 96, made strong magnets' net moments 14% too large on average, and gave moments to 13 of 22 that have no magnetic order. Its competing phases and elements may have used any of our builds. Put on one zero, their energies agreed within 0.13 meV per atom in nine of ten, but about one magnetic run in fifty ended in another state."}, "notes": ["The moments are spins alone, and a site's is that within a sphere whose radius is about 0.4 of its atom's shortest bond.", "A label such as C1 counts that element's sites, in the structure's order.", "The values with spin–orbit coupling rest on a further run, with no atom moved and the spins started along c. All the others leave it out.", "The polarisation is averaged over about 0.1 eV.", "Moments that are too large can reverse the polarisation's sign, as they do in iron.", "r²SCAN puts grey tin, the reference for Sn, about 0.1 eV per atom too far below white tin, the metal (against the real difference in Mehl et al., arXiv:2010.07168). So a metal's formation energy can be about 0.1 eV too high for each Sn atom, as our fit to measured intermetallics also finds, with a wide scatter. That changes its energy above the hull only where elemental Sn is a competing phase.", "In our tests r²SCAN made most magnetic metals' net moments too large, a few by over half. A weak moment can be several times too large, and even a large one may not be real."], "caution": "Some of these results are doubtful; see the notes after them.", "structure": {"cell": {"a": 9.756, "b": 5.664, "c": 14.487, "beta": 102.87}, "sites": [["Sc", "8f", 0.1122, 0.0757, 0.0866], ["Sc", "8f", 0.2173, 0.087, 0.4134], ["V", "8f", 0.0644, 0.4125, 0.9296], ["Sn", "4e", 0, 0.887, 0.25], ["Sn", "8f", 0.1546, 0.428, 0.2486], ["C", "4c", 0.25, 0.25, 0], ["C", "8f", 0.0757, 0.2724, 0.5]], "relaxed_in": "r²SCAN", "starting_structure": "a calculated one from the Open Quantum Materials Database"}, "values": {"magnetic_order": "ferromagnetic", "kind_of_order_is_decided_in_this_method": false, "net_moment_μB_per_formula_unit": 1.02, "magnetisation_T": 0.061, "site_moments_μB": {"V": 0.45, "C1": -0.05}, "spin_polarisation_at_fermi_level_percent": 12, "with_spin_orbit": {"sizes_of_spin_moments_μB": {"V": 0.38}, "net_spin_moment_μB_per_formula_unit": 0.83}, "without_it_on_the_same_k_points": {"sizes_of_spin_moments_μB": {"V": 0.38}, "net_spin_moment_μB_per_formula_unit": 0.84}, "list_of_orders": [{"order": "parallel spins", "energy_meV_per_magnetic_atom": 0}, {"order": "spins opposed in all of the V–V pairs at 2.81 Å, none at 5.07 Å, half at 5.35 Å and all at 5.64 Å", "energy_meV_per_magnetic_atom": 0.6}, {"order": "spins opposed in all of the V–V pairs at 2.81 Å, all at 5.07 Å, half at 5.35 Å and all at 5.64 Å (0.3 μB on V)", "energy_meV_per_magnetic_atom": 1.7}, {"order": "spins opposed in none of the V–V pairs at 2.81 Å, all at 5.07 Å, none at 5.35 Å and none at 5.64 Å", "energy_meV_per_magnetic_atom": 2.0}]}, "ground_state": {"method": "r²SCAN", "program": "dft", "energy_above_hull_meV_per_atom": 54}, "notes_on_the_results": {"notes": ["By their coarse meshes of k-points, the list's energies can be several meV off.", "The magnetic order is undecided, since the lowest states are too close to rank with confidence. One of them has opposed spins and no net moment, and the values are for another. DFT often gives a metal weak moments that the real one lacks, so this one's may not be real.", "This is the lowest state found from 13 collinear starts. The list's distances and energies, per V, are from rougher runs with fewer k-points, on the structure relaxed from parallel spins. With the two compared states relaxed and with the full k-points, the best other state lies 0.7 meV per V higher. The list leaves out further states, from +4.9 up."]}}